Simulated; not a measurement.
{"formula": "MgIr8", "space_group": "I4/mmm", "property": "electric field gradients and quadrupole couplings", "method": {"name": "r²SCAN", "program": "dft", "known_error": "These runs use's own PAW data, which differ from the ground state's."}, "notes": ["The gradients are for atoms at rest. Vzz is the tensor's principal value of largest size. A coupling is the size of eQVzz/h, for the isotope's tabulated quadrupole moment Q (Stone, IAEA, INDC(NDS)-0833, 2021). A site's number counts its element's sites in the structure's order.", "Spin–orbit coupling is left out, which can move the gradients at and beside Ir. In our tests it moved some heavy elements' by next to nothing, and Bi's in Bi₂Se₃ by over half."], "caution": "Some of these results are doubtful; see the notes after them.", "values": {"sites": {"Mg": {"Vzz_1e21_V_per_m2": 0.34, "asymmetry": 0.0, "isotope": "25Mg", "quadrupole_coupling_size_MHz": 1.65, "highest_NQR_line_MHz": 0.494}, "Ir1": {"Vzz_1e21_V_per_m2": -6.09, "asymmetry": 0.53, "Vzz_axis": "at right angles to c", "isotope": "191Ir", "quadrupole_coupling_size_MHz": 120, "highest_NQR_line_MHz": 62.8}, "Ir2": {"Vzz_1e21_V_per_m2": -4.09, "asymmetry": 0.99, "isotope": "191Ir", "quadrupole_coupling_size_MHz": 80.7, "highest_NQR_line_MHz": 46.5}}}, "structure": {"cell": {"a": 8.186, "c": 3.861}, "sites": [["Mg", "2a", 0, 0, 0], ["Ir", "8h", 0.3277, 0.3277, 0], ["Ir", "8i", 0.3319, 0, 0]], "relaxed_in": "r²SCAN", "starting_structure": "a calculated one from the Open Quantum Materials Database"}, "ground_state": {"method": "r²SCAN", "program": "dft", "energy_above_hull_meV_per_atom": 98, "magnetic_order": "none"}, "notes_on_the_results": {"notes": ["By Löwdin's projections in the DFT code, Ir1's d orbitals hold 7.93 electrons, and dxy + dx²−y² − (dxz + dyz)/2 − dz² is +0.05, with z along the axis of Vzz; Ir2's d orbitals hold 7.93 electrons, and dxy + dx²−y² − (dxz + dyz)/2 − dz² is +0.01, with z along the axis of Vzz. These counts move charge from anions to cations, so they compare only between sites with like neighbours, and to about 0.03 electron. A positive imbalance makes Vzz more positive, but uneven p orbitals, which aren't counted, often outweigh it.", "The gradient at Ir1 and Ir2 is less sure than the known error says.", "At Mg, a coarser mesh of k-points may change the gradient by up to a quarter, or by 0.04 × 10²¹ V/m² where it is small.", "Where the asymmetry is near 1, Vzz's sign and axis say little."]}, "run_times": {"this_property": ["r²SCAN single point with electric field gradients (9 atoms, 3,000 k-points): 1.9 min on 4 vCPUs (Intel Xeon).", "r²SCAN single point with electric field gradients on a coarser k-mesh as a check (9 atoms, 1,536 k-points): 50 s on 4 vCPUs (Intel Xeon).", "r²SCAN single point (9 atoms, 648 k-points): 39 s on 4 vCPUs (Intel Xeon).", "Together these used 13 vCPU-minutes."]}}